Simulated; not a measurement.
{"formula": "MgInGaO4", "space_group": "Imma", "property": "relaxed structure and formation energy", "method": {"name": "r²SCAN", "program": "dft", "known_error": "On oxides and halides in our tests, it missed measured formation enthalpies by 0.07 eV per atom and volumes by 1% on average. Its competing phases and elements may have used any of our builds. Put on one zero, their energies agreed within 0.13 meV per atom in nine of ten, but about one magnetic run in fifty ended in another state."}, "notes": ["A learned potential took the relaxation's first steps, and DFT finished it. No distortion of lower symmetry was looked for, except any that an order of spins or orbitals brings, so the crystal may be unstable against one.", "The hull is built from a list of measured and predicted phases of these elements, in the same method. Most of those were relaxed by a learned potential and then loosely by DFT, which in a few left the potential's cell as it was.", "A label such as O1 counts that element's sites, in the structure's order.", "The formation energy is relative to hcp Mg, tetragonal In, α-Ga and O₂ molecules.", "Our list of phases has no other structure of this formula, so none was compared.", "The gap in r²SCAN is typically 20 to 30% too narrow, by our tests."], "structure": {"cell": {"a": 6.024, "b": 6.141, "c": 8.542}, "sites": [["Mg", "4c", 0.25, 0.25, 0.25], ["In", "4a", 0, 0, 0], ["Ga", "4e", 0, 0.25, 0.6297], ["O", "8h", 0, 0.0083, 0.2512], ["O", "8i", 0.2487, 0.25, 0.4946]], "relaxed_in": "r²SCAN", "before_relaxation": {"source": "a calculated one from the Alexandria database", "space_group": "Imma", "cell": {"a": 6.106, "b": 6.22, "c": 8.647}, "sites": [["Mg", "4c", 0.25, 0.25, 0.25], ["In", "4a", 0, 0, 0], ["Ga", "4e", 0, 0.25, 0.6304], ["O", "8h", 0, 0.0092, 0.2512], ["O", "8i", 0.2484, 0.25, 0.4944]]}}, "values": {"formation_energy_eV_per_atom": -2.241, "energy_above_hull_meV_per_atom": 41, "cohesive_energy_eV_per_atom": 4.86, "band_gap_eV": 2.68, "gap_is_direct": true, "least_direct_gap_eV": 2.68, "density_g_per_cm3": 5.74, "volume_Å3_per_atom": 11.28, "magnetic_order": "none", "dimensions_of_bonding": 3, "is_polar": false, "nearest_neighbours_Å": {"Ga–O": 1.88, "Mg–O": 2.09, "In–O": 2.15}, "neighbours": {"Mg": "6 O (2 at 2.09 and 4 at 2.11 Å) [MgO₆ octahedron]", "In": "6 O (2 at 2.15 and 4 at 2.16 Å) [InO₆ octahedron]", "Ga": "4 O (2 at 1.88 and 2 at 1.89 Å) [GaO₄ tetrahedron, angles 105 to 115°]", "O1": "1 Ga at 1.88 Å, 2 Mg at 2.11 Å and 1 In at 2.15 Å", "O2": "1 Ga at 1.89 Å, 1 Mg at 2.09 Å and 2 In at 2.16 Å"}, "shortest_distances_of_other_pairs_Å": {"Mg–Mg": 3.01, "Mg–In": 3.03, "In–In": 3.07, "In–Ga": 3.52, "Mg–Ga": 3.57, "Ga–Ga": 3.65}, "lowest_mixture_of_other_formulas": [{"formula": "MgGa2O4", "space_group": "P4_122", "share_of_atoms": 0.5, "formation_energy_eV_per_atom": -2.393, "structure_is_from": "OQMD"}, {"formula": "In2O3", "space_group": "Ia-3", "share_of_atoms": 0.357, "formation_energy_eV_per_atom": -1.851, "structure_is_from": "the Materials Project"}, {"formula": "MgO", "space_group": "Fm-3m", "share_of_atoms": 0.143, "formation_energy_eV_per_atom": -2.973, "structure_is_from": "the Materials Project"}], "energy_above_that_mixture_meV_per_atom": 41}, "notes_on_the_results": {"notes": ["Through its 6 O, Mg shares edges with 2 Mg and 4 In, and corners with 6 Ga. Through its 6 O, In shares edges with 4 Mg and 2 In, and corners with 6 Ga. Through its 4 O, Ga shares corners with 6 Mg and 6 In.", "No moments survive from a start with parallel spins.", "The band gap is direct, at Γ."]}, "run_times": {"relaxation_and_ground_state": ["The learned potential PET-MAD, first guess at the structure, which DFT may not use (14 atoms): 13 s on 4 vCPUs (AMD EPYC).", "r²SCAN single point, 2 runs (14 atoms): 12 s (4×4×4 k-mesh, spin-polarised) and 12 s (6×6×6 k-mesh) on 4 vCPUs (AMD EPYC).", "r²SCAN relaxation (14 atoms, 4×4×4 k-mesh, 5 steps): 12 s on 4 vCPUs (AMD EPYC).", "r²SCAN single point with band energies, 2 runs (14 atoms, 4×4×4 k-mesh): 8 s (bands at 4 k-points) and 12 s (bands at 92 k-points) on 4 vCPUs (AMD EPYC).", "Together these used 4.6 vCPU-minutes."]}}